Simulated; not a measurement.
{"formula": "ScAl7N8", "space_group": "Cm", "property": "point defect", "of": {"defect": "Al on Sc's site"}, "method": {"name": "DD-RSH-CAM supercell at one k-point, with the atoms relaxed from where r²SCAN left them after a search in PBEsol, and corrected for its size", "program": "VASP 6.6.1, with our DFT code for the band gap and the permittivities, and pydefect 0.10.1 for the correction", "known_error": "This sort of defect wasn't checked systematically, but donors' levels deeper than 0.1 eV were 0.4 eV from measured ones on average, and anion vacancies' 0.2 eV; those tests had no relaxation in the hybrid."}, "notes": ["Charges from +2 to −2 were calculated, in a supercell of 64 atoms whose images lie 9.8 Å apart. There, at one mean-value k-point, away from Γ, VASP relaxed 22 defect structures with PBEsol, and then, with r²SCAN, the best at each charge that the defect held. A relaxation stops, often at its first step in the second functional, once it is predicted to gain under 4 meV more in the first or 8 meV in the second, and that gain is counted. One that runs out of steps may have up to 50 meV left. The size correction (after Kumagai and Oba) uses a static permittivity of 8.4 to 10.0 by axis.", "An electron that might trap itself beside it wasn't sought. Only the nearest neighbours are listed, so longer bonds may be left out.", "The remaining notes are on the crystal's structure and ground state.", "The gap in r²SCAN is typically 20 to 30% too narrow, by our tests."], "caution": "Some of these results are doubtful; see the notes after them.", "structure": {"cell": {"a": 10.037, "b": 6.321, "c": 7.426, "beta": 132.42}, "sites": [["Sc", "2a", 0, 0, 0], ["Al", "2a", 0.0914, 0, 0.6677], ["Al", "2a", 0.5068, 0, 0.0055], ["Al", "2a", 0.5827, 0, 0.6645], ["Al", "4b", 0.2544, 0.253, 0.5017], ["Al", "4b", 0.3413, 0.2476, 0.1728], ["N", "2a", 0.2063, 0, 1.0004], ["N", "2a", 0.2828, 0, 0.6683], ["N", "2a", 0.7004, 0, 0.0034], ["N", "2a", 0.762, 0, 0.6476], ["N", "4b", 0.0329, 0.2643, 0.1804], ["N", "4b", 0.4455, 0.2523, 0.5033]], "relaxed_in": "r²SCAN", "starting_structure": "an ordered model of a disordered alloy, made by putting other elements into a structure from the Materials Project or the Crystallography Open Database and relaxing it with the learned potential PET-OMat"}, "values": {"host_band_gap_eV": 6.07, "stable_charges": [1, 0], "transition_levels": [{"charges": "+1/0", "above_valence_band_eV": 0.33, "below_conduction_band_eV": 5.74}], "capture_of_a_carrier": {"charge_before": 1, "captures": "electron", "zero_phonon_line_eV": 5.74, "relaxation_energy_eV": 0.9, "mean_phonon_energy_meV": 73, "huang_rhys_factor": 12.3, "classical_barrier_to_nonradiative_capture_eV": 6.55, "emission_peak_if_radiative_eV": 4.84, "emission_width_at_300_K_eV": 0.64}}, "ground_state": {"method": "r²SCAN", "program": "our DFT code", "energy_above_hull_meV_per_atom": 84, "magnetic_order": "none"}, "notes_on_the_results": {"notes": ["VASP then relaxed the perfect cell and five of the defect's structures in DD-RSH-CAM, on the same lattice. The perfect cell's atoms hardly moved. The valence-band top is the perfect cell's highest level, moved by r²SCAN's step from its k-point to the true top. The gap of 6.07 eV is DD-RSH-CAM's by our DFT code on r²SCAN's structure, plus the 0.01 eV by which relaxing widened it at the cell's k-point. DD-RSH-CAM's share of exact exchange falls from 100% at short range to 22% at long range, which is the inverse of the crystal's electronic permittivity, and is half way between at 0.3 Å.", "With r²SCAN, VASP also ran the states that are stable or nearly so in a larger supercell, of 128 atoms whose images lie 11.9 Å apart, but at a charge of +1, a carrier that was held in the first cell didn't stay localised there. So they all keep the first cell's energies, of which that state's is less sure than usual.", "As the Fermi level rises through the gap, the defect's charge goes from +1 to 0. (+1/0) lies 0.33 eV above the valence-band top and 5.74 eV below the conduction-band bottom. No negative state was found to be stable in the gap (though the crossing (0/−1) lies only 0.17 eV inside the conduction band).", "Counting from the valence-band top, the study from r²SCAN's energies, in HSE06's gap of 5.3 eV, has (+1/0) at 0.15 eV. That puts (+1/0) 5.19 eV below HSE06's conduction-band bottom. That study's energy at a charge of +1 isn't plain r²SCAN's, whose self-interaction tends to spread a carrier. The trapped hole's energy is taken from its orbital, as calculated in the same structure without that carrier. Not all of that study's levels are settled.", "At a charge of 0, it has 4 N at 1.88 Å, where Sc had 4 N at 2.02 to 2.06 Å. At a charge of +1, with one unpaired electron and 55% of the atoms' spin on one N, it has 4 N at 1.83 to 2.13 Å, where Sc had 4 N at 2.02 to 2.06 Å.", "At a charge of +2 it can rearrange, but the best such structure that was found misses being stable by 0.48 eV where it comes nearest: it has 4 N at 1.81 to 1.85 Å, where Sc had 4 N at 2.02 to 2.06 Å, and lies 0.3 Å off the site, and 2 N atoms have moved 0.8 Å off their sites.", "The defect's own relaxation in DD-RSH-CAM gained 0.01 eV at +2, 0.04 eV at +1, 0.00 eV at 0, 0.01 eV at −1 and 0.02 eV at −2.", "At a charge of +1 the defect can capture an electron from the conduction-band bottom, which frees 5.74 eV. The atoms then move, by 1.2 amu^½ Å in mass-weighted distance, and give 0.90 eV to phonons, so the emission peaks at 4.84 eV. Of that relaxation, 0.23 eV is the correction for the cell's size, mostly for the ions' polarisation beyond it. The motion and its forces are only those within the cell. By the forces that set off that motion, the phonons' mean energy is 73 meV, and so the Huang–Rhys factor is 12. That makes the band 0.60 eV wide at half its height in the cold, and 0.64 eV at 300 K. The two states' parabolas cross 6.5 eV up, which is the classical barrier to capture without light. Any error in DD-RSH-CAM's gap passes into these energies. Stiff modes rule the phonons' mean energy, so the Huang–Rhys factor is a lower bound. This hybrid's light wasn't checked against measurement.", "In the study in r²SCAN, the last hole at a charge of +1 is bound hardly more deeply, if at all, than one that traps itself in the perfect crystal, which gains 0.41 eV with its self-interaction avoided. So it may belong or pass to the host, and that charge may not be stable."]}, "run_times": {"this_property": ["Our DFT code, r²SCAN DFPT permittivity and Born charges with their ground state (16 atoms, 63 k-points, 63-point k-mesh for the density and further k-points of its own for the field's response): 28 s on 4 vCPUs (Intel Xeon 6975P-C).", "Our DFT code, RPA@r²SCAN dielectric matrix at one q-point with its ground state (16 atoms, 4 k-points, 725 empty bands, 150 eV screening cutoff): 11 s on 16 vCPUs (AMD EPYC).", "Our DFT code, DD-RSH-CAM single point (16 atoms, 32 k-points): 19 s on 16 vCPUs (AMD EPYC).", "Our DFT code, DD-RSH-CAM's screened stand-in single point with band energies (16 atoms, 32 k-points, bands at 3 k-points): 42 s on 16 vCPUs (AMD EPYC).", "Our DFT code, r²SCAN single point (16 atoms, 63 k-points): 8 s on 4 vCPUs (AMD EPYC).", "Our DFT code, HSE06 single point with band energies (16 atoms, 32 k-points, bands at 3 k-points): 47 s on 16 vCPUs (AMD EPYC).", "Our DFT code, r²SCAN single point with band energies (16 atoms, 108 k-points, bands at 4 k-points): 12 s on 4 vCPUs (AMD EPYC).", "Our DFT code, r²SCAN DFPT Γ-point phonons, permittivity and Born charges with their ground state (16 atoms, 63 k-points, 63-point k-mesh for the density and further k-points of its own for the field's response): 95 s on 16 vCPUs (Intel Xeon).", "pydefect, finite-size charge corrections, 35 runs: 2 to 4 s each on 4 vCPUs, summing to 81 s.", "Its runs, timed or not, include those on the perfect crystal, and the semilocal search for the defect's structures."]}}